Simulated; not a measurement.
{"formula": "Tl3CrPu2Se6", "space_group": "C2/m", "property": "Bader charges", "method": {"name": "r²SCAN+rVV10, with Bader's analysis of the density", "program": "our DFT code", "known_error": "In our tests on over 100 crystals, our DFT code's and VASP's mean charges of an element differed by 0.01 e in the median, and by about 0.3 e at most, in perchlorates, where our DFT code's match a calculation with all the electrons."}, "notes": ["A Bader charge is not an oxidation state: in a salt it's usually smaller, and in an alloy it also counts how the atoms share the space.", "Our own script averages the atoms' charges, and gives any maximum of the density on a bond between two like atoms of a non-metal or metalloid to those atoms.", "The values leave out spin–orbit coupling.", "The remaining notes are on the crystal's structure and ground state.", "A partly filled 5f shell has several states in r²SCAN, and a calculation can end in one that is up to 0.1 eV per atom above the lowest, with another gap and another ranking of the magnetic orders.", "r²SCAN puts the filled 5f levels of plutonium too high and the empty ones too low, so the real gap may be much wider than r²SCAN's.", "With spin–orbit coupling a gap in r²SCAN+rVV10 is usually too narrow, so it needn't be nearer the real one than the gap without.", "r²SCAN+rVV10 can choose the wrong magnetic order, or give one to a crystal that really has none."], "caution": "The crystal's structure or ground state is in some doubt; see the notes after the results.", "values": {"mean_charges_e": {"Tl": 0.55, "Cr": 1.28, "Pu": 1.7, "Se": -1.05}, "mean_basin_volumes_Å3": {"Tl": 30.4, "Cr": 11.6, "Pu": 21.5, "Se": 30.9}}, "structure": {"cell": {"a": 7.18, "b": 12.183, "c": 7.918, "beta": 107.07}, "sites": [["Tl", "2a", 0, 0, 0], ["Tl", "4g", 0, 0.3242, 0], ["Cr", "2d", 0, 0.5, 0.5], ["Pu", "4h", 0, 0.1663, 0.5], ["Se", "4i", 0.2653, 0, 0.7052], ["Se", "8j", 0.2165, 0.3483, 0.6964]], "relaxed_in": "r²SCAN+rVV10", "starting_structure": "a calculated one from the Alexandria database"}, "ground_state": {"method": "r²SCAN+rVV10", "program": "our DFT code", "energy_above_hull_meV_per_atom": 44, "magnetic_order": "ferromagnetic"}, "notes_on_the_results": {"notes": ["The remaining notes are on the crystal's structure and ground state.", "The ground state's moments on plutonium are the spins alone, without the orbital moments that spin–orbit coupling brings. The real moments on plutonium, and their order, may be quite different, or they may vanish."]}, "run_times": {"this_property": ["Our DFT code, r²SCAN+rVV10 single point with Bader charges (12 atoms, 192 k-points, spin-polarised): 3.1 min on 16 vCPUs (Intel Xeon)."]}}